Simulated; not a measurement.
{"formula": "Ca(NH3)2(BH4)2", "space_group": "Pbcn", "property": "spin–orbit splittings at the band edges", "method": {"name": "r²SCAN with spin–orbit coupling", "program": "dft", "known_error": "In our tests on 11 semiconductors with no atom heavier than tellurium, r²SCAN's split-off energies were typically 5% under the measured ones (in Carrier and Wei, arXiv:cond-mat/0403409), while its gaps are usually too narrow, and its spin splittings have had only one test against measurement (Sakano et al., arXiv:1205.3005)."}, "notes": ["The bands, and so the gap, were made self-consistent with spin–orbit coupling, with no atom moved.", "The crystal has an inversion, which with time reversal keeps every level twofold, so no band's spins are split.", "The remaining notes are on the crystal's structure and ground state.", "The gap in r²SCAN+rVV10 is typically 20 to 30% too narrow, by our tests."], "values": {"r²SCAN_gap_without_the_coupling_eV": 6.22, "r²SCAN_gap_with_the_coupling_eV": 6.22, "valence_top_at": "Γ", "conduction_bottom_at": "Γ", "valence_spin_splitting_meV": 0, "valence_spin_splitting_coefficient_α_eV_Å": 0, "conduction_spin_splitting_meV": 0, "conduction_spin_splitting_coefficient_α_eV_Å": 0}, "structure": {"cell": {"a": 6.371, "b": 8.074, "c": 12.039}, "sites": [["Ca", "4c", 0, 0.2483, 0.25], ["B", "8d", 0.2309, 0.4714, 0.6583], ["N", "8d", 0.2571, 0.2553, 0.9133], ["H", "8d", 0.0953, 0.4534, 0.1083], ["H", "8d", 0.1136, 0.2933, 0.886], ["H", "8d", 0.1022, 0.0193, 0.1085], ["H", "8d", 0.177, 0.3263, 0.6658], ["H", "8d", 0.2335, 0.1434, 0.9498], ["H", "8d", 0.2054, 0.1674, 0.4771], ["H", "8d", 0.2425, 0.0254, 0.7523]], "relaxed_in": "r²SCAN+rVV10", "starting_structure": "a calculated one from the Materials Project"}, "ground_state": {"method": "r²SCAN+rVV10", "program": "dft", "energy_above_hull_meV_per_atom": 0, "magnetic_order": "none"}, "notes_on_the_results": {"notes": ["Without the coupling, neither edge is a threefold level that lies clear of the other bands, so no split-off energy is given."]}, "run_times": {"this_property": ["r²SCAN single point, 2 runs (76 atoms): 8 s (18 k-points) and 14 s (72 k-points) on 16 vCPUs (AMD EPYC).", "r²SCAN single point with band energies, 2 runs (76 atoms, 18 k-points): 8 s (bands at 4 k-points) and 22 s (bands at 54 k-points) on 16 vCPUs (AMD EPYC).", "r²SCAN+SOC single point with band energies (76 atoms, 18 k-points, with a search for the band edges over many further k-points): 27 s on 16 vCPUs (AMD EPYC).", "Together these used 21 vCPU-minutes."]}}